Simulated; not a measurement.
{"formula": "LuBiO3", "space_group": "Pnma", "property": "point defect", "of": {"defect": "Bi vacancy"}, "method": {"name": "HSE06 supercell at one k-point, with the atoms held where r²SCAN left them after a search in PBEsol, and corrected for its size", "program": "VASP 6.6.1, with our DFT code for the band gap and the permittivities, and pydefect 0.10.1 for the correction", "known_error": "This sort of defect wasn't checked systematically, but donors' levels deeper than 0.1 eV were 0.3 eV from measured ones on average, and anion vacancies' 0.5 eV; it binds localised holes less deeply than our study in r²SCAN, by up to 2 eV in the widest gaps."}, "notes": ["Charges from +1 to −3 were calculated, in a supercell of 80 atoms whose images lie 11.4 Å apart. There, at one mean-value k-point, away from Γ, VASP relaxed 28 defect structures with PBEsol, and then, with r²SCAN, the best at each charge that the defect held. A relaxation stops, often at its first step in the second functional, once it is predicted to gain under 4 meV more in the first or 8 meV in the second, and that gain is counted. One that runs out of steps may have up to 50 meV left. The size correction (after Kumagai and Oba) uses a static permittivity of 25 to 45 by axis.", "At a charge of −1 or above, the vacancy's holes can bond the anions around it in many ways. So further starting structures brought those anions together, or moved one towards the empty site. The most promising new structures, if any, were also relaxed in r²SCAN, and count where it finds them clearly lower. A still lower one isn't ruled out.", "In such a compound of Bi, HSE06's gap may be too wide as well as too narrow, and the levels' depths err with it.", "The remaining notes are on the crystal's structure and ground state.", "With spin–orbit coupling a gap in r²SCAN is usually too narrow, so it needn't be nearer the real one than the gap without."], "caution": "Some of these results are doubtful; see the notes after them.", "structure": {"cell": {"a": 6.122, "b": 8.282, "c": 5.683}, "sites": [["Lu", "4a", 0, 0, 0], ["Bi", "4c", 0.0333, 0.25, 0.4878], ["O", "4c", 0.4538, 0.25, 0.639], ["O", "8d", 0.1828, 0.5635, 0.669]], "relaxed_in": "r²SCAN", "starting_structure": "a calculated one from the Open Quantum Materials Database"}, "values": {"host_band_gap_eV": 3.96, "stable_charges": [1, -3], "further_charges_may_be_stable": true, "transition_levels": [{"charges": "+1/-3", "above_valence_band_eV": 0.8, "below_conduction_band_eV": 3.16}]}, "ground_state": {"method": "r²SCAN", "program": "our DFT code", "energy_above_hull_meV_per_atom": 36, "magnetic_order": "none"}, "notes_on_the_results": {"notes": ["From another starting structure this defect rearranged the whole cell, so a lower form exists, its energies are upper limits, and its levels may be wrong.", "VASP then ran HSE06 on six of the defect's structures and on the perfect cell, with the atoms held. Those are the states that were stable in r²SCAN or might become so, and the hybrid hasn't tested any other charge. The valence-band top is the perfect cell's highest level, moved by r²SCAN's step from its k-point to the true top, and the gap of 4.0 eV is HSE06's by our DFT code. These values leave out spin–orbit coupling, which narrows the ground state's gap by 0.46 eV.", "As the Fermi level rises through the gap, the defect's charge goes from +1 to −3. (+1/−3) lies 0.80 eV above the valence-band top and 3.16 eV below the conduction-band bottom. It takes more than one electron at once (negative U), and there the charge 0 lies 0.20 eV higher, −1 lies 0.04 eV higher and −2 lies 0.19 eV higher.", "Counting from the valence-band top, the study from r²SCAN's energies, in the same gap, has (0/−1) not settled; (−1/−2) not settled; (−2/−3) at 0.85 eV. That study's energy at a charge of −2 isn't plain r²SCAN's, whose self-interaction tends to spread a carrier. The trapped hole's energy is taken from its orbital, as calculated in the same structure without that carrier. Not all of that study's levels are settled.", "At a charge of −3, its 3 nearest O (at first 2.18 to 2.22 Å away) move by 0.3 to 0.5 Å outwards. At a charge of +1, its 3 nearest O (at first 2.18 to 2.22 Å away) move about 0.45 Å outwards.", "With self-interaction taken out, the study in r²SCAN traps a hole 0.85 eV from the valence-band top, at a charge of −2. Methods can differ by half an eV or more on such a carrier, even on one structure.", "Another form of this crystal is 5 meV per atom lower, so this one may be unstable to a distortion that this supercell can't hold.", "The remark that a lower form exists rests on a run at a charge of −4, beyond the charges that were calculated here. So a further charge may be stable, but that doesn't show a lower form at any of these.", "The remaining notes are on the crystal's structure and ground state.", "Without spin–orbit coupling, a wide gap in r²SCAN of an oxide of Bi is typically within about 10% of the measured edge of absorption."]}, "run_times": {"this_property": ["Our DFT code, r²SCAN single point (20 atoms, 36 k-points): 10 s on 4 vCPUs (AMD EPYC).", "Our DFT code, HSE06 single point with band energies (20 atoms, 24 k-points, bands at 3 k-points): 95 s on 16 vCPUs (AMD EPYC).", "Our DFT code, r²SCAN single point with band energies (20 atoms, 64 k-points, bands at 4 k-points): 17 s on 4 vCPUs (AMD EPYC).", "Our DFT code, r²SCAN DFPT Γ-point phonons, permittivity and Born charges with their ground state (20 atoms, 36 k-points, further k-points of its own for the field's response): 74 s on 16 vCPUs (AMD EPYC).", "pydefect, finite-size charge corrections, 43 runs: 2 to 4 s each on 4 vCPUs (AMD EPYC), summing to 1.8 min.", "Its runs, timed or not, include those on the perfect crystal, and the semilocal search for the defect's structures."]}}